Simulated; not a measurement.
{"formula": "VGaSn", "space_group": "Pnma", "property": "Mössbauer parameters", "of": {"nucleus": "119Sn"}, "method": {"name": "r²SCAN", "program": "dft", "known_error": "In our tests its isomer shifts missed 27 measured ones by 0.12 mm/s on average, and its splittings were typically a quarter off, and too large for tin(II)."}, "notes": ["The parameters are for atoms at rest. Velocities are for the γ ray of 23.87 keV. The splitting has the sign of eQVzz, for the excited level's tabulated quadrupole moment Q of −132 mb (Stone, IAEA, INDC(NDS)-0833, 2021).", "The hyperfine field rests on the calculated magnetic order, leaves out its orbital and dipolar parts, and isn't given as a value. At Sb in Pd₂MnSb it was 15% too large (Phys. Rev. C 13, OSTI 7362589).", "The isomer shift is against CaSnO₃ or SnO₂, from the density at the nucleus by a straight line that is fitted to the measured shifts of 27 sites. How well it ranks similar crystals hasn't been tested.", "Spin–orbit coupling is left out, which can move the gradients at and beside Sn. In our tests it moved some heavy elements' by next to nothing, and Bi's in Bi₂Se₃ by over half.", "The gradients are those of the magnetic state, whose order, uneven filling of the orbitals or slight distortion can give a site a gradient or an asymmetry that the structure's symmetry forbids.", "A range runs over a site's atoms, which the magnetic state makes differ.", "The remaining notes are on the crystal's structure and ground state.", "r²SCAN puts grey tin, the reference for Sn, about 0.1 eV per atom too far below white tin, the metal (against the real difference in Mehl et al., arXiv:2010.07168). So a metal's formation energy can be about 0.1 eV too high for each Sn atom, as our fit to measured intermetallics also finds, with a wide scatter. That changes its energy above the hull only where elemental Sn is a competing phase.", "r²SCAN's large moments on V made several metals' volumes over 5% too large in our tests."], "caution": "The crystal's structure or ground state is in some doubt; see the notes after the results.", "structure": {"cell": {"a": 10.54, "b": 4.1, "c": 5.284}, "sites": [["V", "4c", 0.053, 0.25, 0.111], ["Ga", "4c", 0.0396, 0.25, 0.6191], ["Sn", "4c", 0.2829, 0.25, 0.3868]], "relaxed_in": "r²SCAN", "starting_structure": "a calculated one from the Alexandria database"}, "values": {"sites": {"Sn": {"isomer_shift_mm_per_s": 2.1, "quadrupole_splitting_mm_per_s": 1.98, "Vzz_1e21_V_per_m2": -23.1, "asymmetry": {"from": 0.43, "to": 0.45}, "Vzz_axis": "towards a neighbouring V", "contact_hyperfine_field_T": null}}}, "ground_state": {"method": "r²SCAN", "program": "dft", "energy_above_hull_meV_per_atom": 84, "magnetic_order": "antiferromagnetic"}, "notes_on_the_results": {"notes": ["At Sn the calculation gives a contact hyperfine field of size 15.3 to 20.3 T.", "By Löwdin's projections, Sn's valence shell holds 1.44 s and 2.61 p electrons, of which the p orbital along the axis of Vzz holds 1.04 electrons, and the two across it 0.78 each on average. These counts move charge from anions to cations, so they compare only between sites with like neighbours, and to about 0.03 electron. In our tests such counts followed large changes of a gradient, but not always those of about 10%. In a few test crystals an s electron was worth about +3.6 mm/s of shift, and a p electron −0.4.", "The remaining notes are on the crystal's structure and ground state.", "Only some starts reach its moments, and DFT often gives such a metal moments that the real one lacks, so this one's may not be real."]}, "run_times": {"this_property": ["r²SCAN single point with electric field gradients, 2 runs (24 atoms, spin-polarised): 44 s (192 k-points) and 3.0 min (384 k-points) on 16 vCPUs.", "r²SCAN single point (24 atoms, 192 k-points, spin-polarised): 2.0 min on 16 vCPUs (Intel Xeon).", "Together these used 90 vCPU-minutes."]}}